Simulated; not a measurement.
{"formula": "CsUBS4", "space_group": "P2_1/m", "property": "electric field gradients and quadrupole couplings", "method": {"name": "r²SCAN", "program": "dft", "known_error": "In our tests on 74 crystals, none a known magnet or with a U, 83 quadrupole couplings lay typically 10% from the measured ones, but small ones can be far off, and in four salts with nearly degenerate d orbitals Fe's Mössbauer splittings were mostly 1.6 to 3 times too large."}, "notes": ["The gradients are for atoms at rest. Vzz is the tensor's principal value of largest size. A coupling is the size of eQVzz/h, for the isotope's tabulated quadrupole moment Q (Stone, IAEA, INDC(NDS)-0833, 2021). A site's number counts its element's sites in the structure's order.", "Spin–orbit coupling is left out, which can move the gradients at and beside U. In our tests it moved some heavy elements' by next to nothing, and Bi's in Bi₂Se₃ by over half.", "The gradients are those of the magnetic state, whose order, uneven filling of the orbitals or slight distortion can give a site a gradient or an asymmetry that the structure's symmetry forbids. Where it makes a site's atoms differ, the largest is given. An NQR line leaves out the hyperfine field of that order, which would split it.", "The remaining notes are on the crystal's structure and ground state.", "A partly filled 5f shell has several states in r²SCAN, and a calculation can end in one that is up to 0.1 eV per atom above the lowest, with another gap and another ranking of the magnetic orders.", "The ground state's moments on uranium are the spins alone, without the orbital moments that spin–orbit coupling brings. The real moments on uranium, and their order, may be quite different, or they may vanish.", "r²SCAN puts the filled 5f levels of uranium too high and the empty ones too low, so the real gap may be much wider than r²SCAN's.", "With spin–orbit coupling a gap in r²SCAN is usually too narrow, so it needn't be nearer the real one than the gap without.", "r²SCAN can choose the wrong magnetic order, or give one to a crystal that really has none."], "caution": "The crystal's structure or ground state is in some doubt; see the notes after the results.", "values": {"sites": {"Cs": {"Vzz_1e21_V_per_m2": 7.53, "asymmetry": 0.02, "isotope": "133Cs", "quadrupole_coupling_size_MHz": 0.625, "highest_NQR_line_MHz": 0.134}, "U": {"Vzz_1e21_V_per_m2": null}, "B": {"Vzz_1e21_V_per_m2": 0.23, "asymmetry": 0.1, "Vzz_axis": "at 83° to its shortest bond (to S)", "isotope": "11B", "quadrupole_coupling_size_MHz": 0.228, "highest_NQR_line_MHz": 0.114}, "S1": {"Vzz_1e21_V_per_m2": 8.09, "asymmetry": 0.11, "isotope": "33S", "quadrupole_coupling_size_MHz": 13.6, "highest_NQR_line_MHz": 6.8}, "S2": {"Vzz_1e21_V_per_m2": 10.9, "asymmetry": 0.3, "isotope": "33S", "quadrupole_coupling_size_MHz": 18.3, "highest_NQR_line_MHz": 9.26}, "S3": {"Vzz_1e21_V_per_m2": 8.36, "asymmetry": 0.13, "isotope": "33S", "quadrupole_coupling_size_MHz": 14.0, "highest_NQR_line_MHz": 7.04}}}, "structure": {"cell": {"a": 6.015, "b": 6.441, "c": 9.285, "beta": 106.47}, "sites": [["Cs", "2e", 0.2233, 0.25, 0.4366], ["U", "2e", 0.6924, 0.25, 0.9521], ["B", "2e", 0.142, 0.25, 0.8361], ["S", "2e", 0.1588, 0.25, 0.0499], ["S", "2e", 0.8299, 0.25, 0.7044], ["S", "4f", 0.311, 0.0079, 0.8003]], "relaxed_in": "r²SCAN", "starting_structure": "a calculated one from the Alexandria database"}, "ground_state": {"method": "r²SCAN", "program": "dft", "energy_above_hull_meV_per_atom": 0, "magnetic_order": "ferromagnetic", "kind_of_order_is_decided_in_this_method": false}, "notes_on_the_results": {"notes": ["In 10²¹ V/m², Vzz comes out as −20.4 (asymmetry 0.19) at U. That isn't given as a value, since the f shell may be partly filled, and this calculation can't be relied on for which of its orbitals are filled.", "By Löwdin's projections, B's p orbital along the axis of Vzz holds 0.75 electrons, and the two across it 0.78 each on average. These counts move charge from anions to cations, so they compare only between sites with like neighbours, and to about 0.03 electron. In our tests an imbalance of under 0.2 electron followed the gradient poorly.", "The remaining notes are on the crystal's structure and ground state.", "The magnetic order is undecided, since the lowest states are too close to rank with confidence."]}, "run_times": {"this_property": ["r²SCAN single point with electric field gradients (14 atoms, 120 k-points, spin-polarised): 26 s on 16 vCPUs (AMD EPYC).", "r²SCAN single point (14 atoms, 120 k-points, spin-polarised): 52 s on 16 vCPUs (Intel Xeon).", "Together these used 21 vCPU-minutes."]}}